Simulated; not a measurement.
{"material": "amorphous Fe₅₆Nb₁₆Si₁₆Ta₁₂", "nominal_atomic_percent": {"Fe": 56.0, "Nb": 16.0, "Si": 16.0, "Ta": 12.0}, "how_its_cells_were_made": "The learned potential PET-OMat-S 1.0 cooled 4 melts of about 100 atoms (starting temperature 2100 to 2300 K) at 23 to 25 K/ps, with its pressure corrected to DFT's, to 45% of their starting temperature, and then to 300 K in a few ps. VASP, in r²SCAN at one k-point, with collinear spin from a ferromagnetic start, then relaxed each glass's atoms and volume at 0 K. So fast a quench leaves more disorder than a real glass has, and the composition may really crystallise or unmix.", "cell": "Number 4 of 4. One cell's values scatter about the glass's.", "atoms_in_the_cell": {"Fe": 56, "Nb": 16, "Si": 16, "Ta": 12}, "structure": {"method": "A learned potential's quench, relaxed in r²SCAN by VASP.", "cubic_cell_side_angstrom": 11.081, "positions_angstrom": {"Fe": [[9.67, 4.41, 8.6], [9.05, 6.55, 4.82], [1.3, 3.49, 3.41], [8.51, 6.47, 9.4], [4.87, 7.26, 4.97], [4.17, 9.29, 1.74], [1.27, 2.22, 5.82], [7.29, 2.69, 0.95], [2.78, 3.88, 7.29], [8.59, 10.67, 7.68], [0.47, 1.3, 11.02], [3.03, 8.93, 5.31], [2.64, 1.22, 7.67], [2.34, 4.73, 10.58], [3.62, 2.09, 5.31], [2.0, 11.04, 5.63], [0.16, 3.7, 10.37], [5.87, 6.58, 9.1], [10.14, 4.9, 3.37], [1.66, 11.0, 9.53], [9.64, 0.29, 3.33], [6.31, 3.1, 5.5], [0.16, 7.34, 4.72], [0.8, 2.71, 8.29], [5.66, 0.96, 4.56], [3.33, 10.79, 3.56], [2.75, 7.84, 3.35], [1.85, 2.88, 1.08], [10.28, 11.03, 9.52], [3.17, 4.72, 2.05], [8.83, 4.0, 5.7], [10.33, 2.54, 4.4], [8.13, 6.61, 2.5], [6.95, 6.59, 0.31], [9.73, 8.74, 8.99], [4.69, 5.59, 0.2], [3.03, 9.23, 10.48], [4.95, 9.01, 8.87], [5.46, 10.34, 10.98], [8.42, 1.07, 5.3], [7.47, 10.61, 3.67], [10.74, 0.26, 5.39], [5.22, 9.48, 3.92], [6.82, 9.97, 5.9], [0.45, 11.0, 7.53], [8.05, 0.6, 1.45], [5.47, 3.36, 3.19], [7.57, 2.92, 7.79], [8.11, 10.88, 10.37], [0.66, 9.02, 10.68], [2.69, 9.47, 7.8], [0.61, 9.56, 3.87], [6.29, 1.43, 10.35], [0.95, 8.13, 8.55], [6.34, 10.88, 8.56], [9.2, 8.86, 3.01]], "Nb": [[7.28, 8.71, 9.76], [6.78, 5.43, 4.49], [9.0, 2.18, 10.1], [1.1, 0.93, 3.07], [2.55, 7.02, 0.88], [3.05, 0.52, 0.74], [9.3, 9.3, 5.47], [10.16, 6.82, 7.26], [9.13, 4.95, 0.65], [3.12, 6.82, 9.13], [11.03, 7.36, 2.11], [9.92, 2.04, 7.11], [7.19, 7.75, 6.96], [5.13, 5.22, 6.96], [6.97, 9.06, 1.59], [4.58, 3.08, 0.48]], "Si": [[7.13, 8.08, 4.21], [4.47, 7.81, 7.1], [1.01, 5.22, 8.31], [1.76, 9.51, 1.77], [0.66, 4.91, 1.37], [6.72, 1.07, 6.72], [7.77, 5.29, 7.38], [4.98, 7.92, 11.04], [4.05, 0.1, 9.27], [0.78, 8.98, 6.29], [9.07, 7.78, 0.44], [2.56, 2.36, 9.86], [6.63, 4.76, 1.71], [4.31, 4.49, 9.27], [1.53, 5.81, 3.67], [3.43, 2.26, 2.83]], "Ta": [[7.92, 2.68, 3.37], [4.94, 2.32, 8.08], [6.87, 4.27, 9.84], [4.47, 10.74, 6.51], [0.02, 6.49, 10.32], [0.27, 4.61, 5.83], [5.6, 0.71, 2.1], [5.15, 6.84, 2.51], [10.26, 2.55, 1.69], [2.27, 6.63, 6.31], [10.25, 10.37, 1.1], [3.77, 4.69, 4.61]]}}, "density": {"method": "The volume that VASP's r²SCAN gave after the learned potential's quench.", "known_error": "Against 31 measured amorphous metals it was 3% high on average, and its root-mean-square error in a change was 9%.", "g_per_cm3": 8.83}}